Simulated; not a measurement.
{"formula": "InTiVF6", "space_group": "C2/c", "property": "surface energy and band edges", "of": {"face": "(0 1 0)", "termination": "V (out of TiV), with 2 F at 0.21 Å, 2 F at 1.43 Å, Ti (out of TiV) at 1.60 Å, In2F4 at 3.17 Å, TiV at 4.76 Å, 2 F at 4.91 Å, 2 F at 4.99 Å, 2 F at 6.12 Å, 2 F at 6.21 Å, TiV at 6.36 Å and In2F4 at 7.95 Å beneath it as cut"}, "method": {"name": "r²SCAN+U (U = 1.4 eV on Ti and 1 eV on V) on a slab", "program": "dft"}, "notes": ["The cut isn't flat, but goes round some atoms.", "The cut breaks 6.3 In–F (2.77 Å) and 6.3 V–F (2.10 Å) bonds per nm², for the two new faces together.", "In the slab, the orbitals that have a U started from the crystal's own filling. The free atoms were slightly shaken. The outer ions' other fillings weren't searched, and one may lie lower.", "The slab is bare and stoichiometric. A learned potential (PET-OMat) chose its cut and starting positions, from which r²SCAN+U relaxed it.", "The remaining notes are on the crystal's structure and ground state.", "The crystal's structure is within 0.1 Å of space group P-31c.", "In our tests on five chlorides and bromides, the gap in r²SCAN with a U was up to 1.5 eV too narrow. We have tested no fluoride, whose gap may be several eV too narrow.", "r²SCAN+U can choose the wrong magnetic order, or give one to a crystal that really has none.", "With a U, an order of the d orbitals can distort a crystal far more than it really does."], "caution": "Some of these results are doubtful; see the notes after them.", "values": {"surface_energy_J_per_m2": null, "ionisation_energy_eV": null, "electron_affinity_eV": null}, "structure": {"cell": {"a": 5.479, "b": 9.568, "c": 11.656, "beta": 90.37}, "sites": [["In", "4a", 0, 0, 0], ["Ti", "4e", 0, 0.3359, 0.25], ["V", "4e", 0, 0.6692, 0.25], ["F", "8f", 0.1275, 0.4949, 0.1596], ["F", "8f", 0.1704, 0.191, 0.1597], ["F", "8f", 0.1913, 0.1818, 0.6567]], "relaxed_in": "r²SCAN+U (U = 1.4 eV on Ti and 1 eV on V)", "starting_structure": "a calculated one from the Alexandria database", "slab": {"atoms": 72, "thickness_A": 19.1, "surface_cell": {"a": 5.48, "b": 11.66, "gamma": 90.4}}}, "ground_state": {"method": "r²SCAN+U", "program": "dft", "energy_above_hull_meV_per_atom": 75, "magnetic_order": "antiferromagnetic"}, "notes_on_the_results": {"notes": ["The slab, or the cell that it's set against, may not have kept the crystal's state of spins and orbitals. So its figures are unreliable, and none is given as a value.", "The remaining notes are on the crystal's structure and ground state.", "The crystal's relaxation began in space group P-31c with 18 atoms in the primitive cell, and didn't keep that symmetry."], "on_the_method": {"known_error": "None applies, since it gives no value."}}, "run_times": {"this_property": ["The learned potential PET-OMat, first guess at the structure, which DFT may not use (36 atoms): 16 s on 4 vCPUs (AMD EPYC).", "The learned potential PET-OMat, screening and relaxations of candidate slabs, 5 runs: from 13 s (at most 96 atoms) to 14 min (at most 200 atoms, 11 faces) on 16 vCPUs (AMD EPYC), summing to 22 min.", "r²SCAN+U relaxation in a fixed cell, 9 runs (spin-polarised): from 2.1 min (36 atoms, 24 k-points, 11 steps) to 55 min (108 atoms, 4 k-points, cell with vacuum, 34 steps) on 16 vCPUs, summing to 2.0 h.", "r²SCAN+U single point, 10 runs (spin-polarised): from 14 s (36 atoms, 24 k-points) to 4.3 min (108 atoms, 4 k-points, cell with vacuum) on 16 vCPUs, summing to 13 min.", "r²SCAN+U single point with band energies, 2 runs (spin-polarised): 10 s (36 atoms, 18 k-points, bands at 1 k-point) and 2.9 min (72 atoms, 12 k-points, bands at 22 k-points, cell with vacuum) on 16 vCPUs (AMD EPYC).", "HSE06 single point with band energies (36 atoms, 18 k-points, bands at 1 k-point, spin-polarised): 98 s on 32 vCPUs (Intel Xeon).", "HSE06 single point (36 atoms, 6 k-points, spin-polarised, cell with vacuum): 76 min on 16 vCPUs (Intel Xeon).", "Together these used 63 vCPU-hours.", "These runs were for 5 cuts of its faces together."]}}